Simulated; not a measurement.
{"formula": "Cs4SrCl6", "space_group": "R-3c", "property": "electric field gradients and quadrupole couplings", "method": {"name": "r²SCAN+rVV10", "program": "dft", "known_error": "In our tests on 74 crystals, 83 quadrupole couplings of various elements lay typically 10% from the measured ones, and within 25% four times in five, though small ones can be far off."}, "notes": ["The gradients are for atoms at rest. Vzz is the tensor's principal value of largest size. A coupling is the size of eQVzz/h, for the isotope's tabulated quadrupole moment Q (Stone, IAEA, INDC(NDS)-0833, 2021). A site's number counts its element's sites in the structure's order.", "The remaining notes are on the crystal's structure and ground state.", "The gap of a halide in r²SCAN+rVV10 is typically 25 to 35% too narrow, by our tests."], "caution": "Some of these results are doubtful; see the notes after them.", "values": {"sites": {"Cs1": {"Vzz_1e21_V_per_m2": -9.18, "asymmetry": 0.0, "isotope": "133Cs", "quadrupole_coupling_size_MHz": 0.761, "highest_NQR_line_MHz": 0.163}, "Cs2": {"Vzz_1e21_V_per_m2": -3.19, "asymmetry": 0.1, "isotope": "133Cs", "quadrupole_coupling_size_MHz": 0.265, "highest_NQR_line_MHz": 0.057}, "Sr": {"Vzz_1e21_V_per_m2": -0.116, "asymmetry": 0.0, "isotope": "87Sr", "quadrupole_coupling_size_MHz": 0.854, "highest_NQR_line_MHz": 0.142}, "Cl": {"Vzz_1e21_V_per_m2": 1.17, "asymmetry": 0.91, "Vzz_axis": "at 13° to its shortest bond (to Sr)", "isotope": "35Cl", "quadrupole_coupling_size_MHz": 2.31, "highest_NQR_line_MHz": 1.3}}}, "structure": {"cell": {"a": 13.064, "c": 16.629}, "sites": [["Cs", "6a", 0, 0, 0.25], ["Cs", "18e", 0.3703, 0, 0.25], ["Sr", "6b", 0, 0, 0], ["Cl", "36f", 0.0262, 0.1906, 0.3994]], "relaxed_in": "r²SCAN+rVV10", "starting_structure": "a calculated one from the Alexandria database"}, "ground_state": {"method": "r²SCAN+rVV10", "program": "dft", "energy_above_hull_meV_per_atom": 15, "magnetic_order": "none"}, "notes_on_the_results": {"notes": ["By Löwdin's projections, Cl's p orbital along the axis of Vzz holds 1.82 electrons, and the two across it 1.83 each on average. These counts move charge from anions to cations, so they compare only between sites with like neighbours, and to about 0.03 electron. In our tests an imbalance of under 0.2 electron followed the gradient poorly.", "Where the asymmetry is near 1, Vzz's sign and axis say little."]}, "run_times": {"this_property": ["r²SCAN+rVV10 single point with electric field gradients (22 atoms, 54 k-points): 16 s on 16 vCPUs (Intel Xeon).", "r²SCAN+rVV10 single point (22 atoms, 54 k-points): 19 s on 16 vCPUs (Intel Xeon).", "Together these used 9.3 vCPU-minutes."]}}